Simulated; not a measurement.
{"formula": "Sr2LaPuO6", "space_group": "P2_1/c", "property": "Bader charges", "method": {"name": "r²SCAN+U (U = 1 eV on Pu), with Bader's analysis of the density", "program": "our DFT code", "known_error": "In our tests on over 100 crystals, our DFT code's and VASP's mean charges of an element differed by 0.01 e in the median, and by about 0.3 e at most, in perchlorates, where our DFT code's match a calculation with all the electrons."}, "notes": ["A Bader charge is not an oxidation state: in a salt it's usually smaller, and in an alloy it also counts how the atoms share the space.", "Our own script averages the atoms' charges, and gives any maximum of the density on a bond between two like atoms of a non-metal or metalloid to those atoms.", "The values leave out spin–orbit coupling.", "The remaining notes are on the crystal's structure and ground state.", "r²SCAN+U can choose the wrong magnetic order, or give one to a crystal that really has none."], "caution": "The crystal's structure or ground state is in some doubt; see the notes after the results.", "values": {"mean_charges_e": {"Sr": 1.61, "La": 2.11, "Pu": 2.57, "O": -1.32}, "mean_basin_volumes_Å3": {"Sr": 17.3, "La": 18.5, "Pu": 14.7, "O": 15.7}}, "structure": {"cell": {"a": 6.025, "b": 6.22, "c": 10.533, "beta": 124.85}, "sites": [["Sr", "4e", 0.2612, 0.0487, 0.7469], ["La", "2a", 0, 0, 0], ["Pu", "2d", 0.5, 0, 0.5], ["O", "4e", 0.1527, 0.053, 0.2664], ["O", "4e", 0.2684, 0.6865, 0.0548], ["O", "4e", 0.3839, 0.217, 0.068]], "relaxed_in": "r²SCAN+U (U = 1 eV on Pu)", "starting_structure": "a calculated one from the Alexandria database"}, "ground_state": {"method": "r²SCAN+U", "program": "our DFT code", "energy_above_hull_meV_per_atom": 3, "magnetic_order": "antiferromagnetic"}, "notes_on_the_results": {"notes": ["The remaining notes are on the crystal's structure and ground state.", "The ground state's moments on plutonium are the spins alone, without the orbital moments that spin–orbit coupling brings. The real moments on plutonium, and their order, may be quite different, or they may vanish."]}, "run_times": {"this_property": ["Our DFT code, r²SCAN+U single point with Bader charges (40 atoms, 54 k-points, spin-polarised): 1.7 min on 16 vCPUs (Intel Xeon)."]}}